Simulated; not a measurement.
{"formula": "C4H2Cl2N4O2", "space_group": "C2/c", "property": "point defect", "of": {"defect": "Cl vacancy", "site": ["Cl", "8f", 0.1593, 0.238, 0.3646]}, "method": {"name": "DD-RSH-CAM supercell at one k-point, with the atoms held where r²SCAN+rVV10 left them after a search in PBEsol, and corrected for its size", "program": "VASP 6.6.1, with our DFT code for the band gap and the permittivities, and pydefect 0.10.1 for the correction", "known_error": "Seven anion vacancies' levels were 0.2 eV from measured ones on average."}, "notes": ["The remaining notes are on the crystal's structure and ground state.", "In a crystal of molecules, the gap in r²SCAN+rVV10 was typically 35 to 45% narrower than by G₀W₀ in our tests."], "caution": "Some of these results are doubtful; see the notes after them.", "values": {"host_band_gap_eV": 5.24, "stable_charges": [1, 0, -1], "further_charges_may_be_stable": true, "transition_levels": [{"charges": "+1/0", "above_valence_band_eV": 1.28, "below_conduction_band_eV": 3.96}, {"charges": "0/-1", "above_valence_band_eV": 5.08, "below_conduction_band_eV": 0.16}]}, "structure": {"cell": {"a": 17.511, "b": 6.495, "c": 13.884, "beta": 115.71}, "sites": [["C", "8f", 0.1128, 0.4314, 0.1173], ["C", "8f", 0.1426, 0.3839, 0.6735], ["C", "8f", 0.1639, 0.3381, 0.0718], ["C", "8f", 0.2523, 0.3869, 0.6317], ["H", "8f", 0.0979, 0.0745, 0.0115], ["H", "8f", 0.1874, 0.1211, 0.9858], ["O", "8f", 0.0212, 0.4501, 0.3926], ["O", "8f", 0.022, 0.1569, 0.0758], ["N", "8f", 0.0335, 0.3415, 0.1002], ["N", "8f", 0.148, 0.1618, 0.0195], ["N", "8f", 0.2132, 0.2932, 0.6827], ["N", "8f", 0.2334, 0.4405, 0.0784], ["Cl", "8f", 0.0934, 0.2628, 0.7404], ["Cl", "8f", 0.1593, 0.238, 0.3646]], "relaxed_in": "r²SCAN+rVV10", "starting_structure": "a measured one from the Crystallography Open Database"}, "ground_state": {"method": "r²SCAN+rVV10", "program": "our DFT code", "energy_above_hull_meV_per_atom": 369, "magnetic_order": "none"}, "notes_on_the_results": {"notes": ["Charges from +3 to −1 were calculated, in a supercell of 112 atoms whose images lie 9.3 Å apart. There, at one mean-value k-point, away from Γ, VASP relaxed nine defect structures with PBEsol, and then, with r²SCAN+rVV10, the best at each charge that the defect held. A relaxation stops, often at its first step in the second functional, once it is predicted to gain under 4 meV more in the first or 8 meV in the second, and that gain is counted. One that runs out of steps may have up to 50 meV left. The size correction (after Kumagai and Oba) uses a static permittivity of 2.9 to 4.5 by axis. Of two sites it is on the one that is lowest at a charge of +1, by 0.03 eV in PBEsol. Its other charges were started only there, and on another site its levels may differ.", "VASP then ran DD-RSH-CAM on three of the defect's structures and on the perfect cell, with the atoms held. Those are the states that were stable in r²SCAN or might become so, and the hybrid hasn't tested any other charge. The valence-band top is the perfect cell's highest level, moved by r²SCAN's step from its k-point to the true top, and the gap of 5.2 eV is DD-RSH-CAM's by our DFT code. DD-RSH-CAM's share of exact exchange falls from 100% at short range to 33% at long range, which is the inverse of the crystal's electronic permittivity, and is half way between at 0.4 Å.", "As the Fermi level rises through the gap, the defect's charge seems to go from +1 to 0, then −1. (+1/0) lies 1.28 eV above the valence-band top and 3.96 eV below the conduction-band bottom. (0/−1) lies 5.08 eV above the valence-band top and 0.16 eV below the conduction-band bottom.", "Counting from the valence-band top, the study from r²SCAN+rVV10's energies, in HSE06's gap of 3.5 eV, has (+1/0) at 0.51 eV. That puts (+1/0) 2.99 eV below HSE06's conduction-band bottom.", "At a charge of +1, its nearest C (at first 1.73 Å away) moves about 0.35 Å outwards. At a charge of 0, with one unpaired electron and 72% of the atoms' spin on one C, its nearest C (at first 1.73 Å away) moves by under 0.05 Å on average. At a charge of −1, its nearest C (at first 1.73 Å away) moves about 0.25 Å inwards.", "At a charge of −1, DD-RSH-CAM leaves a force of 1.3 eV/Å, net of any in the perfect cell, on an atom, so that state might gain up to some tenths of an eV by relaxing.", "The study in r²SCAN has these doubts, which the hybrid hasn't tested. A separate search, for the crystal's doping limits, found this defect lower, with a formation energy at the valence-band top of 5.76 eV at a charge of −1, though perhaps on another site. So a stable charge or a level may be missing or wrong here.", "In the study in r²SCAN, the last electron at a charge of −1 is bound hardly more deeply, if at all, than one that traps itself in the perfect crystal, which gains 0.31 eV with its self-interaction avoided. So it may belong or pass to the host, and that charge may not be stable. In our tests on nine oxides of Zn, Cd or main-group metals, DD-RSH-CAM's gap was always wider than the measured one, by 0.7 eV on average. So this gap may be too wide, and levels may lie nearer one edge or both than is given.", "The remaining notes are on the crystal's structure and ground state.", "Its volume ends 7% smaller than in the measured structure from which it began. The calculation leaves out thermal and zero-point expansion."]}, "run_times": {"this_property": ["Our DFT code, r²SCAN DFPT permittivity and Born charges with their ground state (56 atoms, 24 k-points, further k-points of its own for the field's response): 32 s on 16 vCPUs (Intel Xeon).", "Our DFT code, RPA@r²SCAN dielectric matrix at one q-point with its ground state (56 atoms, 3 k-points, 2,968 empty bands, 100 eV screening cutoff): 6.1 min on 16 vCPUs (Intel Xeon).", "Our DFT code, DD-RSH-CAM single point (56 atoms, 16 k-points): 5.1 min on 32 vCPUs (Intel Xeon).", "Our DFT code, DD-RSH-CAM's screened stand-in single point with band energies (56 atoms, 16 k-points, bands at 2 k-points): 3.4 min on 32 vCPUs (Intel Xeon).", "Our DFT code, r²SCAN single point, 2 runs (56 atoms): 17 s (24 k-points) and 31 s (72 k-points) on 16 vCPUs (Intel Xeon).", "Our DFT code, r²SCAN single point with band energies, 4 runs (56 atoms): from 8 s (24 k-points, bands at 10 k-points) to 28 s (24 k-points, bands at 52 k-points) on 16 vCPUs, summing to 70 s.", "Our DFT code, HSE06 single point with band energies (56 atoms, 16 k-points, bands at 2 k-points): 7.0 min on 32 vCPUs (AMD EPYC).", "Our DFT code, r²SCAN DFPT Γ-point phonons, permittivity and Born charges with their ground state (56 atoms, 24 k-points, further k-points of its own for the field's response): 4.6 min on 16 vCPUs (Intel Xeon).", "pydefect, finite-size charge corrections, 10 runs: 1 to 5 s each on 4 vCPUs, summing to 27 s.", "Its runs, timed or not, include those on the perfect crystal, and the semilocal search for the defect's structures."]}}